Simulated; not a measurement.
{"material": "amorphous Ga₂Zn₂O₅ on 4H-SiC", "family": "amorphous insulators on GaN and silicon carbide", "design": {"channel": "4H-SiC", "host": "Zn", "guest": "Ga", "share": 0.5, "nitrogen": 0}, "what": "one cell of amorphous Ga₂Zn₂O₅", "formula": "Ga30Zn30O75", "method": "Quenched from the melt with the learned potential PET-MAD, which also gave the vibrations, and relaxed with its cell in r²SCAN (our DFT code). The gap with vibrations is from one snapshot, so its difference from the gap at rest is noisy. A gap is at Γ. It passes over one filled level for every 20 anions, and up to as many empty ones that are spread over fewer than ten atoms. The optical permittivity is from r²SCAN in VASP.", "check_against_measurements": {"summary": "Barriers for holes were compared with 18 photoemission values from three groups, mostly of simple oxides on GaN. A change of insulator within one group's values was 0.63 eV off, against 1.03 eV for predicting no change, but among the metal oxides alone it was hardly better than predicting no change. Barriers for electrons failed the same check (1.6 eV off, no better than no change), and oxynitrides, the interface's own dipole and the other properties are unchecked.", "properties": {"barrier for holes": {"bar": "missed, with an error in a change of 0.63 eV, where 0.5 was allowed and predicting no change gives 1.03", "least_change_taken_as_resolved": "0.65 eV"}}, "failed": {"barrier for electrons": "an error in a change of 1.63 eV, against a bar of 0.50 and 1.60 for predicting no change"}}, "known_limit": "Against 12 measured cases on GaN and SiC, ten of this method's conduction edges were within about 0.8 eV, as often high as low. MgO's was about 3 eV too low, and that of an oxide of Al and Ti 1.5 eV too high. So a change in the barrier for electrons between insulators was no better than predicting none.", "caveats": ["By our own rule, a cell is partly crystallised if its cations' strongest Bragg peak is over half a perfect crystal's. Glassy ones have 0.15 to 0.4 of it, and some lie between.", "The hybrid's gaps of these glasses can miss those of real films by about 2 eV either way. Silica's is 9.9 eV against a measured 8.9 (Afanas'ev and Stesmans, 2000), and MgO's barriers on GaN are 2.3 eV for holes and 0.1 for electrons, against a measured 1.2 and 2.8 (Supardan and colleagues, 2019)."], "quench_ps": 15.3, "partly_crystallised": false, "density_g_cm3": 5.181, "optical_permittivity_zz": 3.758, "gap_ev": {"r2scan": 1.814, "hse06": 3.016, "dielectric_dependent_pbe0": 3.904, "dielectric_dependent_pbe0_with_vibrations": 3.808}, "cations": {"Ga": {"anions_around": 4.267, "median_bond_angstrom": 1.868}, "Zn": {"anions_around": 3.867, "median_bond_angstrom": 1.969}}, "largest_force_left_ev_angstrom": 0.037, "structure_from_learned_potential": {"lattice_angstrom": [[11.89, 0.0, 0.0], [0.0, 11.89, 0.0], [0.0, 0.0, 11.89]], "sites_fractional": [["O", 0.5814, 0.353, 0.6894], ["Ga", 0.3265, 0.4572, 0.4214], ["O", 0.553, 0.6675, 0.3314], ["O", 0.8171, 0.7886, 0.5928], ["Ga", 0.4361, 0.9332, 0.5198], ["O", 0.7724, 0.0752, 0.9098], ["Ga", 0.3119, 0.5748, 0.6648], ["Ga", 0.8662, 0.2284, 0.2393], ["Zn", 0.2241, 0.2993, 0.1907], ["O", 0.3104, 0.7081, 0.7539], ["Zn", 0.641, 0.3484, 0.4085], ["O", 0.2166, 0.8514, 0.5725], ["O", 0.3703, 0.2951, 0.1165], ["O", 0.794, 0.7279, 0.1139], ["Zn", 0.0185, 0.0402, 0.7973], ["O", 0.9586, 0.3075, 0.9589], ["Zn", 0.402, 0.9332, 0.0514], ["Zn", 0.053, 0.4749, 0.5163], ["Zn", 0.9026, 0.6843, 0.9839], ["O", 0.1747, 0.485, 0.4057], ["Ga", 0.8887, 0.0261, 0.3515], ["O", 0.2164, 0.2124, 0.3318], ["Ga", 0.7493, 0.9925, 0.7798], ["O", 0.177, 0.4505, 0.1537], ["Zn", 0.6514, 0.8116, 0.6319], ["O", 0.9536, 0.8362, 0.9603], ["O", 0.8204, 0.5407, 0.9702], ["O", 0.7553, 0.9671, 0.2822], ["Ga", 0.0749, 0.8118, 0.8691], ["O", 0.0072, 0.6889, 0.7913], ["O", 0.5213, 0.0968, 0.904], ["O", 0.1991, 0.9173, 0.336], ["Ga", 0.5788, 0.3646, 0.8457], ["Zn", 0.0607, 0.313, 0.8243], ["O", 0.3687, 0.5785, 0.5162], ["Zn", 0.1635, 0.2443, 0.4761], ["O", 0.5091, 0.2952, 0.3047], ["Ga", 0.4533, 0.3982, 0.1943], ["Ga", 0.1557, 0.552, 0.2684], ["O", 0.1542, 0.9205, 0.792], ["Ga", 0.4431, 0.1852, 0.4161], ["Zn", 0.2054, 0.9932, 0.4835], ["O", 0.9978, 0.5703, 0.2634], ["Ga", 0.6638, 0.9983, 0.4093], ["Ga", 0.8896, 0.6804, 0.2294], ["Zn", 0.3077, 0.3498, 0.8321], ["O", 0.7781, 0.535, 0.2357], ["O", 0.0909, 0.3327, 0.5876], ["O", 0.4241, 0.8379, 0.9211], ["O", 0.5578, 0.4674, 0.1015], ["O", 0.1432, 0.1069, 0.5755], ["Ga", 0.0558, 0.856, 0.3242], ["O", 0.3665, 0.0602, 0.4681], ["O", 0.9339, 0.3565, 0.1864], ["O", 0.3391, 0.0767, 0.0377], ["Zn", 0.4886, 0.07, 0.7495], ["O", 0.0415, 0.0541, 0.9627], ["Ga", 0.4408, 0.1948, 0.0121], ["Zn", 0.7049, 0.5696, 0.0909], ["Ga", 0.6727, 0.2285, 0.6278], ["Zn", 0.8774, 0.9514, 0.5747], ["Ga", 0.9869, 0.1812, 0.0443], ["O", 0.0039, 0.7846, 0.1927], ["Zn", 0.2319, 0.1591, 0.6931], ["O", 0.3898, 0.1938, 0.6978], ["O", 0.7281, 0.2604, 0.2981], ["O", 0.1885, 0.7662, 0.967], ["O", 0.8922, 0.9633, 0.7304], ["O", 0.9628, 0.9188, 0.4386], ["O", 0.3802, 0.4948, 0.2857], ["O", 0.3679, 0.4387, 0.7048], ["O", 0.5667, 0.522, 0.8509], ["Ga", 0.8131, 0.4653, 0.5589], ["Zn", 0.9641, 0.4469, 0.0523], ["O", 0.5577, 0.6814, 0.5999], ["O", 0.3596, 0.3185, 0.4872], ["Zn", 0.5129, 0.7189, 0.1854], ["O", 0.0068, 0.9894, 0.2326], ["Ga", 0.8163, 0.4654, 0.8347], ["O", 0.4048, 0.8368, 0.1814], ["O", 0.1558, 0.5775, 0.6366], ["O", 0.9592, 0.4463, 0.7717], ["O", 0.7619, 0.5443, 0.708], ["O", 0.626, 0.9247, 0.0508], ["O", 0.5522, 0.0814, 0.3374], ["O", 0.9558, 0.1678, 0.35], ["O", 0.3486, 0.5852, 0.9795], ["O", 0.5892, 0.9082, 0.5097], ["O", 0.5633, 0.2383, 0.5142], ["Zn", 0.735, 0.8718, 0.1562], ["O", 0.9088, 0.4111, 0.4403], ["Zn", 0.838, 0.2181, 0.8663], ["O", 0.0517, 0.7254, 0.4234], ["Ga", 0.3064, 0.8128, 0.2966], ["Ga", 0.4405, 0.3188, 0.6238], ["Zn", 0.1973, 0.51, 0.0079], ["O", 0.801, 0.3107, 0.6084], ["O", 0.6665, 0.8603, 0.7894], ["O", 0.9606, 0.1898, 0.7598], ["Ga", 0.6072, 0.1866, 0.2387], ["O", 0.8598, 0.1359, 0.1168], ["O", 0.1237, 0.192, 0.115], ["O", 0.2007, 0.2213, 0.8433], ["O", 0.4095, 0.9395, 0.6763], ["O", 0.8117, 0.7192, 0.3592], ["Zn", 0.954, 0.2553, 0.6109], ["Ga", 0.2782, 0.864, 0.711], ["Ga", 0.4787, 0.6812, 0.4659], ["O", 0.9246, 0.5872, 0.5635], ["Zn", 0.1976, 0.1161, 0.9788], ["O", 0.5758, 0.682, 0.0386], ["Ga", 0.8994, 0.4555, 0.297], ["Ga", 0.4987, 0.5531, 0.9863], ["Ga", 0.0758, 0.549, 0.7728], ["O", 0.1757, 0.4606, 0.8542], ["O", 0.0402, 0.589, 0.0232], ["O", 0.3921, 0.8072, 0.431], ["Zn", 0.8695, 0.677, 0.7007], ["Ga", 0.3264, 0.7224, 0.9125], ["Zn", 0.1481, 0.7142, 0.5462], ["O", 0.7302, 0.3387, 0.8655], ["Ga", 0.6442, 0.0672, 0.9934], ["O", 0.6547, 0.0944, 0.6992], ["Zn", 0.5973, 0.5555, 0.6904], ["Zn", 0.9808, 0.9401, 0.081], ["Zn", 0.1027, 0.1178, 0.2672], ["O", 0.6788, 0.487, 0.4792], ["Ga", 0.9056, 0.7237, 0.4782], ["Zn", 0.5879, 0.8162, 0.9277], ["O", 0.4494, 0.3199, 0.912], ["Zn", 0.122, 0.7127, 0.1049], ["Zn", 0.6943, 0.6011, 0.3624], ["O", 0.5866, 0.1762, 0.0903], ["O", 0.787, 0.0559, 0.4825], ["O", 0.2205, 0.6918, 0.2388]]}, "structure_after_r2scan": {"lattice_angstrom": [[11.906, -0.095, 0.101], [-0.095, 11.792, 0.091], [0.101, 0.091, 11.994]], "sites_fractional": [["O", 0.579, 0.357, 0.6916], ["Ga", 0.3284, 0.4596, 0.4203], ["O", 0.5585, 0.6749, 0.3317], ["O", 0.8173, 0.7882, 0.593], ["Ga", 0.4345, 0.9333, 0.5225], ["O", 0.7686, 0.0758, 0.9082], ["Ga", 0.3121, 0.5764, 0.6621], ["Ga", 0.8649, 0.2255, 0.2375], ["Zn", 0.2224, 0.2999, 0.1906], ["O", 0.3089, 0.7092, 0.7514], ["Zn", 0.6455, 0.3486, 0.4061], ["O", 0.2174, 0.8538, 0.5704], ["O", 0.3714, 0.2919, 0.121], ["O", 0.7975, 0.7273, 0.1161], ["Zn", 0.0152, 0.04, 0.7999], ["O", 0.9561, 0.3058, 0.9603], ["Zn", 0.4003, 0.9323, 0.0471], ["Zn", 0.0515, 0.4784, 0.5114], ["Zn", 0.9027, 0.6835, 0.9854], ["O", 0.1771, 0.4857, 0.4037], ["Ga", 0.8877, 0.0208, 0.3512], ["O", 0.2125, 0.2127, 0.3317], ["Ga", 0.7457, 0.9949, 0.7795], ["O", 0.186, 0.4542, 0.1546], ["Zn", 0.651, 0.8097, 0.6344], ["O", 0.9556, 0.8356, 0.9591], ["O", 0.8186, 0.5399, 0.9699], ["O", 0.7542, 0.9626, 0.2847], ["Ga", 0.0757, 0.8097, 0.8678], ["O", 0.0085, 0.689, 0.789], ["O", 0.5169, 0.0895, 0.9097], ["O", 0.2013, 0.9205, 0.335], ["Ga", 0.5768, 0.3652, 0.8477], ["Zn", 0.0614, 0.3139, 0.8282], ["O", 0.368, 0.5811, 0.5141], ["Zn", 0.1611, 0.2469, 0.475], ["O", 0.5109, 0.2942, 0.3054], ["Ga", 0.4538, 0.3967, 0.1957], ["Ga", 0.1569, 0.5533, 0.2676], ["O", 0.1517, 0.9232, 0.7894], ["Ga", 0.4469, 0.1875, 0.4198], ["Zn", 0.2065, 0.9978, 0.4805], ["O", 0.9998, 0.5691, 0.2635], ["Ga", 0.6633, 0.9957, 0.4109], ["Ga", 0.8927, 0.6793, 0.2287], ["Zn", 0.308, 0.3491, 0.8317], ["O", 0.7788, 0.5332, 0.2371], ["O", 0.0899, 0.3364, 0.584], ["O", 0.4278, 0.8344, 0.9232], ["O", 0.5591, 0.4626, 0.0981], ["O", 0.1431, 0.1079, 0.5749], ["Ga", 0.0596, 0.8554, 0.3216], ["O", 0.3676, 0.0617, 0.4704], ["O", 0.9336, 0.3565, 0.1856], ["O", 0.3325, 0.0746, 0.0405], ["Zn", 0.4854, 0.0699, 0.7546], ["O", 0.0399, 0.0531, 0.9638], ["Ga", 0.4382, 0.1921, 0.016], ["Zn", 0.7036, 0.5669, 0.0944], ["Ga", 0.6696, 0.2335, 0.6313], ["Zn", 0.8766, 0.9527, 0.5756], ["Ga", 0.9849, 0.1783, 0.0449], ["O", 0.0101, 0.7843, 0.1897], ["Zn", 0.2304, 0.1575, 0.6924], ["O", 0.3886, 0.1938, 0.6991], ["O", 0.7276, 0.2607, 0.2954], ["O", 0.1901, 0.7643, 0.9622], ["O", 0.8888, 0.968, 0.7292], ["O", 0.9604, 0.911, 0.438], ["O", 0.389, 0.4975, 0.2868], ["O", 0.3684, 0.4406, 0.7038], ["O", 0.5668, 0.5231, 0.852], ["Ga", 0.8131, 0.4677, 0.558], ["Zn", 0.9554, 0.4465, 0.0489], ["O", 0.5573, 0.6785, 0.599], ["O", 0.3609, 0.32, 0.4875], ["Zn", 0.5139, 0.7226, 0.1861], ["O", 0.0063, 0.9873, 0.2329], ["Ga", 0.8136, 0.4677, 0.8337], ["O", 0.4086, 0.8417, 0.1825], ["O", 0.157, 0.5781, 0.6355], ["O", 0.9571, 0.4466, 0.7728], ["O", 0.7616, 0.5458, 0.7073], ["O", 0.6301, 0.9206, 0.0523], ["O", 0.5542, 0.081, 0.3423], ["O", 0.9532, 0.1652, 0.3464], ["O", 0.349, 0.5816, 0.9745], ["O", 0.5868, 0.9061, 0.5135], ["O", 0.5644, 0.2421, 0.5168], ["Zn", 0.736, 0.8705, 0.1584], ["O", 0.9074, 0.4113, 0.4399], ["Zn", 0.8371, 0.2202, 0.8674], ["O", 0.0565, 0.7236, 0.4202], ["Ga", 0.3088, 0.8164, 0.297], ["Ga", 0.4394, 0.3207, 0.6234], ["Zn", 0.194, 0.5083, 0.006], ["O", 0.8007, 0.3137, 0.6135], ["O", 0.6651, 0.8595, 0.7891], ["O", 0.9621, 0.192, 0.7633], ["Ga", 0.6066, 0.1854, 0.2385], ["O", 0.8559, 0.1327, 0.1174], ["O", 0.1212, 0.1933, 0.1136], ["O", 0.1994, 0.2199, 0.8417], ["O", 0.4074, 0.9408, 0.6776], ["O", 0.8176, 0.7185, 0.3584], ["Zn", 0.9533, 0.2601, 0.6171], ["Ga", 0.2738, 0.8655, 0.7086], ["Ga", 0.4818, 0.6849, 0.4651], ["O", 0.9262, 0.5895, 0.5612], ["Zn", 0.1956, 0.1173, 0.9784], ["O", 0.5773, 0.6802, 0.0419], ["Ga", 0.8989, 0.4531, 0.2967], ["Ga", 0.4989, 0.5532, 0.9873], ["Ga", 0.0758, 0.5485, 0.7701], ["O", 0.1728, 0.4592, 0.8536], ["O", 0.0399, 0.5876, 0.0239], ["O", 0.393, 0.8092, 0.4301], ["Zn", 0.8731, 0.677, 0.6982], ["Ga", 0.3281, 0.7202, 0.9076], ["Zn", 0.1518, 0.7141, 0.5409], ["O", 0.7273, 0.3386, 0.8664], ["Ga", 0.6421, 0.0654, 0.9954], ["O", 0.6509, 0.0968, 0.7015], ["Zn", 0.5966, 0.5507, 0.6887], ["Zn", 0.9843, 0.9345, 0.0823], ["Zn", 0.1005, 0.1188, 0.2664], ["O", 0.6796, 0.4869, 0.4797], ["Ga", 0.909, 0.7309, 0.4764], ["Zn", 0.5908, 0.8146, 0.9301], ["O", 0.4466, 0.3156, 0.9123], ["Zn", 0.127, 0.711, 0.1028], ["Zn", 0.6962, 0.6032, 0.3628], ["O", 0.5832, 0.1723, 0.0923], ["O", 0.7875, 0.0518, 0.4812], ["O", 0.2231, 0.6949, 0.2374]]}, "run_times": ["r²SCAN and HSE06 on the channel's crystal in our DFT code (8 atoms): 8 s on 16 vCPUs (Intel Xeon).", "melt, quench and vibrations of the glass with PET-MAD, 6 runs (135 atoms): 3,164 to 4,138 s each on 4 vCPUs (AMD EPYC).", "r²SCAN relaxation of the glass in our DFT code, 6 runs (135 atoms): 243 to 547 s each on 16 vCPUs (AMD EPYC, Intel Xeon).", "levels of the glass in our DFT code, once with HSE06 and twice with dielectric-dependent PBE0, 6 runs (135 atoms): 527 to 1,126 s each on 16 vCPUs (AMD EPYC, Intel Xeon).", "melt and quench of the insulator on the channel with PET-MAD, 10 runs (306 atoms): 838 to 2,071 s each on 16 vCPUs (AMD EPYC, Intel Xeon).", "r²SCAN relaxation of the stack in our DFT code, 10 runs (402 atoms): 218 to 411 s each on 16 vCPUs (AMD EPYC, Intel Xeon)."]}